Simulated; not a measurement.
{"formula": "Bi12SiO20", "space_group": "I23", "property": "Seebeck coefficient against doping and temperature", "of": {"carriers": "electrons"}, "method": {"name": "Boltzmann equation at a constant relaxation time, on HSE06's bands with spin–orbit coupling, as our own script fitted them to its levels and r²SCAN's", "program": "The DFT code and BoltzTraP2 26.3.1"}, "notes": ["BoltzTraP2 interpolated the bands from 55 k-points that symmetry leaves distinct, and misses further points near the edges by about 2 meV.", "Each mass is that of one parabolic band with as many electrons and the same conductivity or Seebeck coefficient.", "While one sign of carrier conducts, the coefficient depends on how the relaxation time changes with energy, and not on its length. The second set of values has scattering in proportion to the density of states, which in doped crystals missed measurements by more, nearly always falling short, and sometimes had the wrong sign.", "The highest power factor is sought among the dopings of 10¹⁷ to 10²¹ per cm³ that give the coefficient the carriers' own sign, and leave the Fermi level within 0.5 eV of the gap.", "Doping only moves the Fermi level in the static crystal's bands, which is crude at 10²¹ per cm³. Phonon drag and polarons are left out, and whether the crystal can be so doped or so heated isn't calculated.", "The remaining notes are on the crystal's structure and ground state.", "With spin–orbit coupling a gap in r²SCAN is usually too narrow, so it needn't be nearer the real one than the gap without."], "caution": "Some of these results are doubtful; see the notes after them.", "structure": {"cell": {"a": 10.147}, "sites": [["Bi", "24f", 0.0162, 0.1759, 0.3178], ["Si", "2a", 0, 0, 0], ["O", "8c", 0.1972, 0.1972, 0.1972], ["O", "8c", 0.4061, 0.4061, 0.4061], ["O", "24f", 0.0136, 0.3667, 0.7503]], "relaxed_in": "r²SCAN", "starting_structure": "a measured one from the Crystallography Open Database"}, "values": {"net_doping_per_cm3": [1e+18, 1e+19, 1e+20, 1e+21], "seebeck_coefficient_microvolt_per_K": {"300 K": [-538, -341, -156, -42], "600 K": [-628, -430, -237, -77], "900 K": [-677, -479, -283, -103]}, "seebeck_coefficient_with_scattering_by_density_of_states_microvolt_per_K": {"300 K": [-482, -286, -110, -1], "600 K": [-574, -376, -185, -38], "900 K": [-629, -431, -237, -76]}, "conductivity_over_relaxation_time_1e18_per_ohm_m_s": {"300 K": [0.031, 0.3, 2.7, 16], "600 K": [0.022, 0.22, 2.1, 14], "900 K": [0.018, 0.18, 1.7, 13]}, "fermi_level_above_the_conduction_band_bottom_eV": {"300 K": [-0.1, -0.04, 0.03, 0.19], "600 K": [-0.27, -0.15, -0.02, 0.17], "900 K": [-0.45, -0.27, -0.09, 0.15]}, "conductivity_mass_in_electron_masses": {"300 K": [0.92, 0.94, 1.1, 1.7], "600 K": [1.3, 1.3, 1.3, 2.0], "900 K": [1.6, 1.6, 1.7, 2.2]}, "seebeck_mass_in_electron_masses": {"300 K": [1.4, 1.4, 1.4, 1.4], "600 K": [1.4, 1.4, 1.4, 1.3], "900 K": [1.4, 1.4, 1.4, 1.2]}, "highest_power_factor_over_relaxation_time_1e10_W_per_m_K2_s": {"300 K": 6.5, "600 K": 13, "900 K": 18}, "doping_at_that_power_factor_per_cm3": {"300 K": 9e+19, "600 K": 3e+20, "900 K": 4e+20}, "seebeck_coefficient_at_that_power_factor_microvolt_per_K": {"300 K": -165, "600 K": -167, "900 K": -178}, "gap_of_these_bands_eV": 3.23}, "ground_state": {"method": "r²SCAN", "program": "dft", "energy_above_hull_meV_per_atom": 0, "magnetic_order": "none"}, "notes_on_the_results": {"notes": ["The bands are r²SCAN's, corrected by a fit to HSE06's own levels at 33 k-points. Near the edges the fit misses a point that is left out of it by about 5 meV, on average.", "The bands have a gap of 3.23 eV, against a gap of 2.57 eV in r²SCAN with spin–orbit coupling.", "Within 0.3 eV of their bottom, the conduction bands have minima at a point near k = (0.63, 0, 0) (6 valleys, with one spin) and at H (one valley, 0.11 eV higher). Here k is in the reciprocal axes of the conventional cell. Valleys with a barrier of under 15 meV between them count as one. Where the coupling parts the spins, a valley that is named for a point may lie beside it.", "The remaining notes are on the crystal's structure and ground state.", "The ground state's band edges weren't searched for again with spin–orbit coupling, so its gap with that may be too wide.", "Without spin–orbit coupling, a wide gap in r²SCAN of an oxide of Bi is typically within about 10% of the measured edge of absorption."], "on_the_method": {"known_error": "In our only tests with gaps over 1 eV in r²SCAN, on three oxides and TiCoSb, whose gaps reach 2.2 eV, it fell short of all 14 measured coefficients, typically by a third."}}, "run_times": {"this_property": ["r²SCAN+SOC single point with band energies, 5 runs (33 atoms, 3×3×3 k-mesh): from 26 s (bands at 4 k-points) to 2.1 min (bands at 38 k-points) on 16 vCPUs (AMD EPYC), summing to 5.5 min.", "Gaussian-process model of a hybrid's correction to the bands, 3 runs: 1 s each on 4 vCPUs (AMD EPYC), summing to 3 s.", "HSE06+SOC single point with band energies, 5 runs (33 atoms, 2×2×2 k-mesh, bands at 6 k-points, light settings): 4.9 to 5.5 min each on 32 vCPUs (AMD EPYC), summing to 26 min.", "BoltzTraP2, band interpolation and Boltzmann transport (33 atoms, 36 bands, 55 irreducible k-points): 4 s on 4 vCPUs (AMD EPYC).", "BoltzTraP2, band interpolation and search for valleys (33 atoms, 36 bands, 55 irreducible k-points): 2 s on 4 vCPUs (AMD EPYC).", "Together these used 15 vCPU-hours."]}}